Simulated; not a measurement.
{"step": "AlH3* → AlH2* + H*", "face": "γ-TiAl(110)", "about": "Part of a network of reactions for the thermal atomic layer deposition of TiAl on itself. The slab was cut from the crystal at rev-vdW-DF2's lattice (a = 2.808, c = 4.064 Å), and is 8.4 Å thick, with its lowest 57% of atoms held and Al outermost. Its indices are those of the usual four-atom cell, whose a is √2 times that one. In rev-vdW-DF2 it had the lowest surface energy, by only 1 to 3%, of 8 endings of 5 low-index faces that aren't polar, each in its smallest cell, at chemical potentials midway between those of the film's equilibria with its two neighbouring solids. In rev-vdW-DF2's tests of this slab with Cl, CO and an adatom, a finer k-mesh than the energies' moved an energy of adsorption by up to 0.02 eV (1.3%), a wider cell (where the site was the same) by 0.02 eV (1.4%), and more held layers by 0.09 eV (6.0%), where the percentages are of those energies' mean size. The film is taken to be this form of the crystal, though it may grow in another, or be amorphous. The clean slab has no moment in rev-vdW-DF2, but r²SCAN+rVV10 has a magnetic state that is 5 meV an atom lower, which isn't used.", "method": "Plane-wave PAW DFT in our DFT code. rev-vdW-DF2 made the structures and vibrations, from starts that learned potentials proposed, and r²SCAN+rVV10, optB88-vdW and RPBE are single points on those structures. optB88-vdW is close kin to rev-vdW-DF2, so their agreement shows little, and RPBE has no dispersion, so it binds large fragments too weakly. A star marks what is adsorbed. Each fragment is alone in its cell on a clean face, where a film that grows is crowded and rough. Energies are electronic, with no zero-point energy unless they say so. The slab is Al48Ti36, with its lowest 48 atoms held, in a cell of 1.37 nm² by 25 Å, with a dipole correction. Its k-mesh is 2×2 shifted for structures and 3×3 for energies, which are extrapolated from a Gaussian smearing of 0.2 eV. Each energy had a search for lower electronic states. rev-vdW-DF2's also tested for a magnet, and the other methods have spin only where it found one. Wavenumbers are with the slab held still, so by the reduced mass the stretch of a bond to one of its atoms is too low, by up to about half where that atom is much the lighter. Reactants and products are each at their lowest found, and apart, from runs that aren't among those timed here. Free molecules and solids were relaxed in rev-vdW-DF2 too, in cells and meshes of their own, and each method has one cutoff for them and the slab. Atoms count as bonded within 1.22 times the sum of their covalent radii plus 0.1 Å, and hollows of different stacking aren't told apart.", "search": "The learned potential PET-MAD began 18 scans and 40 guesses with the bonds half made, and refined the lowest, which it also tried at 24 other places. Another learned potential climbed from 32 copies of the lowest tops. DFT tried 3 of the lowest paths, and a lower one may exist. Moves between sites and conformers are taken to be faster than the step. One calculator jumped between all these structures, which is the likely cause of any warning on its trajectory's energy.", "known_errors": ["Against 15 barriers of small molecules on Ru, Rh, Ir and NiAl, derived from measurements (three are those of functionals that match molecular beams, one of them RPBE), the mean absolute error was 0.41 eV (46% of the mean size) in rev-vdW-DF2, 0.50 (55%) in r²SCAN+rVV10, 0.35 (39%) in optB88-vdW and 0.16 (18%) in RPBE. On average rev-vdW-DF2 put the 7 from the gas 0.56 eV (77%) too low, the 5 splittings on the surface 0.29 eV (31%) too low and the 3 recombinations 0.28 eV (22%) too high. In rev-vdW-DF2, 29 differences between them of over 0.2 eV (0.87 on average) were 58% off, and 86% had the right sign. So rev-vdW-DF2 missed our pass mark (0.2 eV and 25%, with differences under 50% off and 85% right in sign). RPBE met it. Trends between faces are barely tested. No measured case had a halogen, a precursor or a large ligand, or was on Mo or a silicide.", "In all 26 whole reactions that were checked against tabulated enthalpies (of metal halides, carbonyls and RuO₄), all four methods put the way from the gaseous precursor to the film too far uphill, by a mean 1.6 to 1.9 eV a molecule (47% to 57% of the mean size). Their spread doesn't show this error, and how it's shared among the steps is unknown.", "A random 162 steps were searched again on PET-MAD alone, about three times as hard and from another seed. In rev-vdW-DF2 its top was over 0.1 eV lower (about 14% of a typical barrier) in 24, and that much higher in 11. Only 10 of the lower ones were converged saddles that lead to the products, and those were at most 0.5 eV lower.", "As a test of the program alone, VASP made r²SCAN+rVV10 single points on the same structures for 1099 steps of smaller fragments without spin. Its barriers differed from our DFT code's by a mean 0.004 eV (0.6% of their mean size), and by at most 0.03."], "outcome": "The top is a saddle that was converged on DFT's forces, with a negative curvature along its mode. DFT relaxations from its two sides gave the structures before and after it. Those could stop at 0.05 eV/Å, so either may be a shelf and no true minimum.", "top_above_the_reactants_eV": {"rev-vdW-DF2": 0.01, "r²SCAN+rVV10": 0.01, "optB88-vdW": 0.02, "RPBE": 0.01, "range": "0.01 eV, of values near zero (0.01 eV without RPBE)"}, "top_above_the_free_molecule_eV": {"rev-vdW-DF2": -2.01, "r²SCAN+rVV10": -2.28, "optB88-vdW": -1.9, "RPBE": -1.57, "range": "0.71 eV, 37% of their mean size (0.38 eV without RPBE)", "signs": "agree"}, "reaction_energy_eV": {"rev-vdW-DF2": -0.42, "r²SCAN+rVV10": -0.47, "optB88-vdW": -0.41, "RPBE": -0.43, "range": "0.06 eV, 14% of their mean size (0.06 eV without RPBE)", "signs": "agree"}, "rates": {"about": "By transition-state theory, at kT/h over the highest in free energy of the top and the two sides, with no tunnelling, diffusion or count of equivalent paths. Where two fragments meet, a constant is per site, and is to be multiplied by both coverages. The adsorbate's atoms vibrate harmonically on a rigid slab, with imaginary modes and those under 50 cm⁻¹ raised to that, which understates the entropy of what is loosely bound.", "°C": [200, 300, 400], "forward": {"rev-vdW-DF2_zero_point_change_to_the_top_eV": -0.01, "rev-vdW-DF2_prefactor_over_the_top_at_300_°C_per_s": "3.0e+12", "log10_rate_constant_per_s": {"rev-vdW-DF2": [12.5, 12.5, 12.5], "r²SCAN+rVV10": [12.6, 12.6, 12.6], "optB88-vdW": [12.4, 12.4, 12.5], "RPBE": [12.5, 12.5, 12.5], "range": [0.2, 0.2, 0.1], "range_without_RPBE": [0.2, 0.2, 0.1]}}, "backward": {"rev-vdW-DF2_zero_point_change_to_the_top_eV": -0.02, "rev-vdW-DF2_prefactor_over_the_top_at_300_°C_per_s": "3.3e+12", "log10_rate_constant_per_s": {"rev-vdW-DF2": [8.2, 9.0, 9.5], "r²SCAN+rVV10": [7.7, 8.6, 9.2], "optB88-vdW": [8.2, 9.0, 9.5], "RPBE": [8.1, 8.9, 9.4], "range": [0.5, 0.4, 0.3], "range_without_RPBE": [0.5, 0.4, 0.3]}}, "from_the_gas": {"about": "Of an ideal gas that is trapped at every collision, and then either leaves or takes this step, on 15 sites a nm².", "collisions_per_site_and_s_at_10_Pa": [15000.0, 13000.0, 12000.0], "log10_chance_per_collision": {"rev-vdW-DF2": [0.0, 0.0, 0.0], "r²SCAN+rVV10": [0.0, 0.0, 0.0], "optB88-vdW": [0.0, 0.0, 0.0], "RPBE": [0.0, 0.0, 0.0], "range": [0.0, 0.0, 0.0], "range_without_RPBE": [0.0, 0.0, 0.0]}}}, "in_rev-vdW-DF2": {"apart": {"AlH3*": "Al to 2 Al and 2 Ti; H to 1 Al; H to 1 Al and 1 Ti", "AlH2*": "Al to 4 Al and 1 Ti; H to 1 Al", "H*": "H to 1 Al and 2 Ti"}, "along_the_path": {"before": {"eV_against_the_top_on_the_structures_mesh": -0.01, "parting_Al1–H4_Å": 1.93, "bonded": "Al to 2 Al and 2 Ti; H to 1 Al; H to 1 Al and 1 Ti"}, "top": {"eV_against_the_top_on_the_structures_mesh": 0.0, "parting_Al1–H4_Å": 2.22, "bonded": "Al to 2 Al and 2 Ti; H to 1 Al; H to 1 Al and 1 Ti"}, "after": {"eV_against_the_top_on_the_structures_mesh": -0.44, "parting_Al1–H4_Å": 3.99, "bonded": "Al to 3 Al and 1 Ti; H to 1 Al; H to 1 Al and 2 Ti"}}, "at_the_top": {"bonds_to_the_slab_Å": {"Al1–Al(s)": [2.54, 2.72], "Al1–Ti(s)": [2.76, 2.91], "H3–Al(s)": [1.7], "H4–Al(s)": [1.86], "H4–Ti(s)": [1.87]}, "own_bonds_Å": {"Al1–H2": 1.6, "Al1–H3": 1.82}, "bader_charge_e": -1.36, "bader_charges_e": {"Al1": 0.97, "H2": -0.69, "H3": -0.9, "H4": -0.74}, "work_function_eV": {"clean": 4.29, "with_it": 4.44}, "d_band_centre_of_the_bonded_atoms_when_clean_eV": 1.13, "largest_move_of_a_slab_atom_Å": 0.41, "wavenumbers_cm-1": "66i 230 268 353 398 463 612 738 1028 1228 1428 1826", "structure_Å": "Al1 0.00 0.00 1.27; H2 -0.58 -0.08 2.76; H3 1.73 0.32 1.75; H4 0.53 2.04 0.58; Ti(s) -0.14 -1.09 -1.26; Ti(s) -0.12 1.64 -1.13; Al(s) -2.37 0.28 -0.03; Al(s) 2.27 0.21 0.14; Al(s) 1.96 3.08 -0.02"}}, "notes": ["No barrier was sought between the gas and its adsorbed state."], "run_times": ["a search for a fragment's poses with the learned potential PET-MAD (88 atoms): 312 s on 16 vCPUs (Intel Xeon).", "a search for a step's saddles with the learned potential PET-MAD (88 atoms): 580 s on 16 vCPUs (AMD EPYC).", "rev-vdW-DF2 search for a saddle and its ends in our DFT code, with the learned potential PET-MAD choosing the steps, 2 runs (88 atoms): 401 to 505 s each on 16 vCPUs (AMD EPYC, Intel Xeon).", "rev-vdW-DF2 relaxation of a slab in our DFT code (84 atoms): 24 s on 16 vCPUs (AMD EPYC).", "rev-vdW-DF2 single point on a slab in our DFT code, with a search for lower electronic states, 3 runs (84 to 88 atoms): 22 to 559 s each on 16 vCPUs (AMD EPYC).", "r²SCAN+rVV10 single point on a slab in our DFT code, with a search for lower electronic states, 2 runs (84 to 88 atoms): 85 to 118 s each on 16 vCPUs (AMD EPYC).", "optB88-vdW single point on a slab in our DFT code, with a search for lower electronic states, 2 runs (84 to 88 atoms): 35 to 36 s each on 16 vCPUs (AMD EPYC).", "RPBE single point on a slab in our DFT code, with a search for lower electronic states, 2 runs (84 to 88 atoms): 26 to 29 s each on 16 vCPUs (AMD EPYC).", "searches for saddles and their ends with a learned potential, and not DFT (88 atoms): 20 s on one shared H100.", "rev-vdW-DF2 force constants of an adsorbate by finite differences in our DFT code (88 atoms): 253 s on 16 vCPUs (AMD EPYC)."]}